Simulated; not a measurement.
{"fragment": "N", "formula": "N", "face": "MnP-type RhSi(011)", "about": "Part of a network of reactions for the thermal atomic layer deposition of RhSi on itself. The slab was cut from the crystal at rev-vdW-DF2's lattice (a = 5.570, b = 3.107, c = 6.393 Å), and is 7.0 Å thick, with its lowest 50% of atoms held and Si outermost. In rev-vdW-DF2 it had the lowest surface energy of 38 endings of 9 low-index faces that aren't polar, each in its smallest cell, at chemical potentials midway between those of the film's equilibria with its two neighbouring solids. In rev-vdW-DF2's tests of this slab with Cl, CO and an adatom, a finer k-mesh than the energies' moved an energy of adsorption by up to 0.02 eV (1.2%), and more held layers by 0.05 eV (3.8%), where the percentages are of those energies' mean size. The film is taken to be this form of the crystal, though it may grow in another, or be amorphous.", "method": "Plane-wave PAW DFT. rev-vdW-DF2 made the structures and vibrations, from starts that learned potentials proposed, and r²SCAN+rVV10, optB88-vdW and RPBE are single points on those structures. optB88-vdW is close kin to rev-vdW-DF2, so their agreement shows little, and RPBE has no dispersion, so it binds large fragments too weakly. A star marks what is adsorbed. Each fragment is alone in its cell on a clean face, where a film that grows is crowded and rough. Energies are electronic, with no zero-point energy unless they say so. The slab is Rh48Si48, with its lowest 48 atoms held, in a cell of 1.58 nm² by 20 Å, with a dipole correction. Its k-mesh is 2×2 shifted for structures and 2×2 shifted for energies, which are extrapolated from a Gaussian smearing of 0.2 eV. Each energy had a search for lower electronic states. rev-vdW-DF2's also tested for a magnet, and the other methods have spin only where it found one. Free molecules and solids were relaxed in rev-vdW-DF2 too, in cells and meshes of their own, and each method has one cutoff for them and the slab. Atoms count as bonded within 1.22 times the sum of their covalent radii plus 0.1 Å, and hollows of different stacking aren't told apart. Wavenumbers are with the slab held still, so by the reduced mass the stretch of a bond to one of its atoms is too low, by up to about half where that atom is much the lighter.", "search": "The learned potential PET-MAD relaxed 32 starts, which were made by docking it at random sites. Another learned potential relaxed 48 more starts. DFT relaxed 3 of the proposed structures.", "known_errors": ["Against 9 binding energies of H, O and small molecules on Ru, Rh and Ir, derived from measurements, the mean absolute error was 0.33 eV (29% of the mean size) in rev-vdW-DF2, 0.49 (43%) in r²SCAN+rVV10, 0.33 (29%) in optB88-vdW and 0.29 (25%) in RPBE. In rev-vdW-DF2, all of them were too strong. RPBE's error is mostly that of NH₃ and two alkanes, which it binds too weakly or not at all. In rev-vdW-DF2, 7 differences between them of over 0.2 eV (0.61 on average) were 25% off, and 100% had the right sign. So rev-vdW-DF2 missed our pass mark (0.2 eV and 25%, with differences under 50% off and 85% right in sign). Trends between faces are barely tested. No measured case had a halogen, a precursor or a large ligand, or was on Mo or a compound.", "A random 75 early fragments were searched again, about three times as hard and from another seed. In rev-vdW-DF2 that found a state over 0.1 eV lower (3% of a mean formation energy) in 6 of them, by at most 0.8 eV. The larger ones among them had had about 50 to 65 starts on PET-MAD, where later ones have 112."], "formation_energy_eV": {"reaction": "NH3(g) → N* + 1.5 H2(g)", "rev-vdW-DF2": 1.53, "r²SCAN+rVV10": 1.72, "optB88-vdW": 1.43, "RPBE": 1.82, "range": "0.39 eV, 24% of their mean size (0.29 eV without RPBE)", "signs": "agree"}, "in_rev-vdW-DF2": {"bonded": "N to 2 Rh and 2 Si", "bonds_to_the_slab_Å": {"N1–Si(s)": [1.79, 1.84], "N1–Rh(s)": [2.23, 2.24]}, "bader_charge_e": -1.63, "work_function_eV": {"clean": 4.84, "with_it": 4.88}, "d_band_centre_of_the_bonded_atoms_when_clean_eV": -2.06, "largest_move_of_a_slab_atom_Å": 0.3, "wavenumbers_cm-1": "254 443 561", "poses_and_their_eV_above_it_on_the_structures_mesh": [["N to 2 Rh and 2 Si", 0.0], ["N to 2 Rh and 2 Si", 0.17], ["N to 2 Rh and 1 Si", 0.41]], "structure_Å": "N1 0.00 0.00 0.90; Rh(s) 1.19 -0.38 -0.96; Rh(s) -1.45 0.55 -0.71; Si(s) -0.72 -1.51 0.25; Si(s) 0.56 1.62 0.24"}, "run_times": ["a search for a fragment's poses with the learned potential PET-MAD (97 atoms): 105 s on 16 vCPUs (Intel Xeon).", "relaxations with a learned potential, and not DFT (97 atoms): 4 s on one shared H100.", "rev-vdW-DF2 relaxation of a slab, 4 runs (96 to 97 atoms): 34 to 98 s each on 16 vCPUs (AMD EPYC, Intel Xeon).", "rev-vdW-DF2 single point on a slab, with a search for lower electronic states, 3 runs (96 to 97 atoms): 21 to 223 s each on 16 vCPUs (AMD EPYC).", "r²SCAN+rVV10 single point on a slab, with a search for lower electronic states, 2 runs (96 to 97 atoms): 116 to 194 s each on 16 vCPUs (AMD EPYC, Intel Xeon).", "optB88-vdW single point on a slab, with a search for lower electronic states, 2 runs (96 to 97 atoms): 25 to 40 s each on 16 vCPUs (AMD EPYC, Intel Xeon).", "RPBE single point on a slab, with a search for lower electronic states, 2 runs (96 to 97 atoms): 17 to 34 s each on 16 vCPUs (AMD EPYC).", "rev-vdW-DF2 force constants of an adsorbate by finite differences in the DFT code (97 atoms): 570 s on 16 vCPUs (Intel Xeon)."]}